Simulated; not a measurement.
{"title": "HBr breaking the Si–Si back bond of (*Si)₂SiBr₂, on Si(111), with one H on each top Si atom (after 1 HBr)", "sort": "cleavage of a back bond", "process": "chemical etching, by neutral molecules or atoms in a vacuum, with no ions, light or solvent", "equation": "(*Si)₂SiBr₂ + HBr(g) → (*Si)SiBr₃ + *SiH", "notation": "A star marks an atom that is bound to the rest of the solid, a dot a dangling bond, and (g) one molecule or atom in the gas.", "surface": "Si(111), with one H on each top Si atom. On the reacting Si atom, Br took the place of H. The surface had already been through (*Si)₃SiBr + HBr(g) → (*Si)₂SiBr₂ + *SiH. Each earlier step gave the lowest such product that a search found, whatever its barrier.", "molecules": ["HBr, hydrogen bromide"], "series": [{"series": "A molecule breaks one of a surface atom's bonds (the proton's relay: none; the surface: Si(111), with one H on each top Si atom; the site: 1; the bond: to *Si (a back bond); the atom's end groups: Br₂; the atom's bonds to the solid: 2; the earlier steps: 1 × HBr)", "what_changes": "the etchant", "here": "HBr"}, {"series": "A molecule breaks one of a surface atom's bonds (the etchant: HBr; the proton's relay: none; the atom's end groups: Br₂; the atom's bonds to the solid: 2; the earlier steps: 1 × HBr; the kind of bond: one to the solid)", "what_changes": "the surface and its site, and where an atom has unlike bonds the one that breaks", "here": "Si(111), with one H on each top Si atom; site 1; (*Si)₂SiBr₂; bond to *Si (a back bond)"}, {"series": "A molecule breaks one of a surface atom's bonds (the etchant: HBr; the proton's relay: none; the surface: Si(111), with one H on each top Si atom; the site: 1; the atom's end groups at first: Br; the kind of bond: one to the solid; the earlier steps' gas: HBr)", "what_changes": "the number of earlier steps on that atom", "here": "1, (*Si)₂SiBr₂, bond to *Si (a back bond)"}, {"series": "A molecule breaks one of a surface atom's bonds (the etchant: HX; the proton's relay: none; the surface: Si(111), with one H on each top Si atom; the site: 1; the bond: to *Si (a back bond); the atom's end groups: X₂; the atom's bonds to the solid: 2; the earlier steps: 1 × HX)", "what_changes": "the halogen X", "here": "Br"}], "method": {"slab": "The slab was cut from the bulk crystal, with 3 bilayers and an H-capped back. The lowest bilayer and its H are held. For this record DFT relaxed all but the 27 held atoms of the slab's 74 (Si₅₄H₁₈Br₂), in a periodic cell of 11.53 by 11.53 Å at 120° (1.15 nm²) that is 27.5 Å high. The cell's sides and the held atoms' places were set beforehand, with our DFT code, another plane-wave PAW code.", "dft": "Plane-wave PAW DFT in VASP 6.6.1, with a cutoff of 500 eV, a 2×2 mesh of k-points shifted from Γ by 0.5 and 0.5 of a step, Gaussian smearing of 0.01 eV and a dipole correction. Each gas is one molecule in a box, at the same cutoff. The PAW datasets are VASP's Br_GW, H_GW and Si, whose projectors are applied in real space on slabs. Structures were converged on r²SCAN+rVV10's own forces, to 0.03 eV/Å unless a doubt says otherwise, by our optimiser, in which a learned potential only chooses the next point. Each energy is then a single point from a fresh start, with its total moment held at a whole number. Where a closed shell on a slab had orbitals that polarise easily, or a narrow gap, a start with opposed moments was tried too, and a triplet if that won, if the gap was narrow or, in r²SCAN+rVV10, if one atom had filled and empty levels close together. A molecule with a small gap was tried at other total moments. Other methods began from r²SCAN+rVV10's moments, and on a slab kept an open shell's total. The lowest state is given, and that search can miss a lower one. The values in HSE06-D3(BJ), rev-vdW-DF2 and RPBE are such single points on r²SCAN+rVV10's structures, and not those methods' own minima or saddles. RPBE has no dispersion term, so can put a state that dispersion binds, as it does a large adsorbed molecule, far too high. Short launches in RPBE start each run, seed its spins, and print the charges of r²SCAN+rVV10's orbitals, which they then hold still. Their energies and forces, of which VASP can warn, aren't used. HSE06's exact exchange is on VASP's coarser grid (PRECFOCK = Fast), which by an estimate puts about 1% of such cases off by 0.02 to 0.05 eV, or over 10% of a small value.", "search": "Paths were searched with the potential PET-MAD (PET-MAD-S 1.6, learned from r²SCAN without spin), with D3(BJ) added. From 2 choices of reacting atoms it relaxed 95 poses with the bonds half made, tried to climb from 1 of them to saddles, and drove the bonds from 10 other starts, and found 9 paths, repeats included. 2 of the lowest paths were then tried in DFT. The record gives one that runs downhill from the gas if there is one, and otherwise the lowest, preferring those without side reactions. Each saddle has a negative curvature in DFT, and was followed down on both sides. A lower path, or another reaction altogether, may exist. Any barrier between the gas and the path's start wasn't searched for in DFT. Beside those counts, a second search from 21 new starts, with another learned potential, offered DFT one further path. The lowest product was also sought by a second search, from new starts.", "zero_point_terms": "They are harmonic, from the vibrations of 12 atoms at and around the reacting bonds, with all the others held. DFT's are from central differences of 0.03 Å, which soften the turning of an X–H, so that a free H₂'s or HF's reads up to about 200i cm⁻¹. "}, "known_errors": ["Where 17 saddles from the same search were set against experiments, mostly for small molecules on silicon and metals, r²SCAN+rVV10's energy from the gas was off by 0.38 eV on average (70% of their mean size), and too low in 16. Against seven measured activation energies of eliminations from silanes, halodisilanes and germanes in the gas, r²SCAN+rVV10 with zero-point terms was off by 0.18 eV on average (8%), and missed our mark on the changes between like reactions (0.28 eV off, or about 100% of their mean size). On those molecules ωB97M-V (7%) and CCSD(T) (5%) met our marks. The highest step of one atom's removal didn't predict the measured activation energies of eight whole etches of Si and SiO₂, and missed our mark. Three of those, all by halogens or their atoms, had a stage for which no path to a stable product was found, and the other five were off by 0.8 eV on average (about 80%). These checks, and any counts of repeated searches, are from calculations in our DFT code, another code. The quickest 26 of 28 steps that were searched afresh in both codes had the same sort of outcome, though in one a search found only a part of the path. Their r²SCAN+rVV10 barriers and other energies differed by a mean 0.018 eV (under 2%), and by at most 0.05 eV but for two reaction energies (0.13 and 0.28 eV), whose searches probably found different products. The other 2 weren't compared.", "In a random 44 steps with a whole barrier, a harder search from another seed moved that by a mean 0.04 eV (3%), and lowered no highest saddle by over 0.05 eV, but in two it found only a barrier 0.3 or 0.5 eV (5 or 48%) higher. Of eight with a partial or stray path, it lowered one by 1.05 eV (75% of those barriers' mean). Of 11 with no barrier, it gave a saddle in one. ", "Energies are electronic ones, extrapolated to no smearing, with no zero-point, thermal or entropy terms and no spin–orbit coupling. They hold for this slab and coverage, and the slab's size wasn't varied for this case.", "A surface that earlier steps prepared may not be in its lowest form. "], "doubts": ["Some of these results are doubtful; see the notes after them."], "reacting_bonds": {"mechanism_searched": "The reacting Si atom gains Br, and the Si atom from which it parts gains H.", "site_and_mechanism": "directly", "bonds_to_form": ["Si46–Br75", "Si45–H76"], "bonds_to_break": ["Br75–H76", "Si46–Si45"]}, "outcome": "Two saddles were found on the path.", "values": [{"quantity": "barrier, with further reactions", "definition": "The energy of saddle 1 less that of the adsorbed complex. It's the path's largest rise from a minimum to a later saddle. The path itself starts 0.04 eV above the latter, and no barrier between those two was calculated. It isn't that of the equation as written, since other bonds have changed too (in saddle 1, Si48–H76 formed, and Si45–Si48 parted or parting).", "eV": {"r²SCAN+rVV10": 1.89, "HSE06-D3(BJ)": 2.01, "rev-vdW-DF2": 1.73, "RPBE": 2.15}, "agreement": "The slab's 3 methods with dispersion span 0.28 eV, or 15% of r²SCAN+rVV10's value.", "zero_point_term_to_add_eV": {"r²SCAN+rVV10": -0.07}}, {"quantity": "saddle's energy from the gas, with further reactions", "definition": "The energy of saddle 1 less that of the reactants apart. It's negative where the saddle lies below the gas's level. It isn't that of the equation as written, since other bonds have changed too (in saddle 1, Si48–H76 formed, and Si45–Si48 parted or parting).", "eV": {"r²SCAN+rVV10": 1.66, "HSE06-D3(BJ)": 1.71, "rev-vdW-DF2": 1.48, "RPBE": 2.19}, "agreement": "The slab's 3 methods with dispersion agree on the sign, and span 0.23 eV, or 14% of r²SCAN+rVV10's value. RPBE, without dispersion, has the same sign as r²SCAN+rVV10.", "zero_point_term_to_add_eV": {"r²SCAN+rVV10": -0.04}}, {"quantity": "reverse barrier, with further reactions", "definition": "The energy of saddle 1 less that of the path's end. It's the largest such rise on the way back from the path's end. It isn't that of the equation as written, since other bonds have changed too (in saddle 1, Si48–H76 formed, and Si45–Si48 parted or parting; in the path's end, Si48–H76 formed, and Si45–Si48 parted).", "eV": {"r²SCAN+rVV10": 0.39, "HSE06-D3(BJ)": 0.4, "rev-vdW-DF2": 0.37, "RPBE": 0.62}, "agreement": "The slab's 3 methods with dispersion span 0.03 eV, or 8% of r²SCAN+rVV10's value.", "zero_point_term_to_add_eV": {"r²SCAN+rVV10": -0.06}}, {"quantity": "largest rise, with further reactions", "definition": "Each method's own largest rise from one state to a later one, between the reactants and the products, among the states that it calculated. In r²SCAN+rVV10 it's from the adsorbed complex to saddle 1. It isn't that of the equation as written, since other bonds have changed too (in saddle 1, Si48–H76 formed, and Si45–Si48 parted or parting).", "eV": {"r²SCAN+rVV10": 1.89, "HSE06-D3(BJ)": 2.01, "rev-vdW-DF2": 1.73, "RPBE": 2.19}, "agreement": "The slab's 3 methods with dispersion span 0.28 eV, or 15% of r²SCAN+rVV10's value.", "zero_point_term_to_add_eV": {"r²SCAN+rVV10": -0.07}}, {"quantity": "adsorption energy", "definition": "The energy of the adsorbed complex less that of the reactants apart. It's negative where the gas binds, before it reacts. Only places near the reacting sites were searched.", "eV": {"r²SCAN+rVV10": -0.23, "HSE06-D3(BJ)": -0.3, "rev-vdW-DF2": -0.25, "RPBE": 0.04}, "agreement": "The slab's 3 methods with dispersion agree on the sign, and span 0.07 eV, or 30% of r²SCAN+rVV10's value. RPBE, without dispersion, has the opposite sign to r²SCAN+rVV10.", "zero_point_term_to_add_eV": {"r²SCAN+rVV10": 0.03}}, {"quantity": "reaction energy, with further reactions", "definition": "The energy of the path's end less that of the reactants apart. It's negative where the step releases energy. The product is the minimum in which this path ends, and may not be the lowest. It isn't that of the equation as written, since other bonds have changed too (in the path's end, Si48–H76 formed, and Si45–Si48 parted).", "eV": {"r²SCAN+rVV10": 1.27, "HSE06-D3(BJ)": 1.31, "rev-vdW-DF2": 1.11, "RPBE": 1.57}, "agreement": "The slab's 3 methods with dispersion agree on the sign, and span 0.20 eV, or 16% of r²SCAN+rVV10's value. RPBE, without dispersion, has the same sign as r²SCAN+rVV10.", "zero_point_term_to_add_eV": {"r²SCAN+rVV10": 0.02}}, {"quantity": "reaction energy to the lowest product found", "definition": "The same equation's energy, to the lowest product of a separate search over sites and conformers, which a learned potential proposed and DFT relaxed. No path to that product was calculated. This case's series take this value. Its route or site: directly. In it Si43 is bonded to H76, Si52, Si47 and Si28; Si46 is bonded to Br72, Br75, Br73 and Si45; Br75 is bonded to Si46; H76 is bonded to Si43.", "eV": {"r²SCAN+rVV10": -0.39, "HSE06-D3(BJ)": -0.33, "rev-vdW-DF2": -0.35, "RPBE": 0.03}, "agreement": "The slab's 3 methods with dispersion agree on the sign, and span 0.06 eV, or 15% of r²SCAN+rVV10's value."}], "notes": ["No rate is given, since the barrier or the vibrations that were calculated don't support one."], "states": {"about": "All of these are r²SCAN+rVV10's, unless a key names another method. An atom's number is its place in the cell, and a bonded neighbour is any atom within about 1.3 times the sum of the covalent radii, which at a saddle can be a mere contact. Energies count from the surface before the step, with any arriving gas far away. An imaginary wavenumber is from DFT's curvature along a direction that the optimiser's model gave, so its size is roughly a lower limit. Stiff vibrations are the harmonic ones above 1300 cm⁻¹, of the atoms around the reacting bonds alone. A slab's gap and edges are those of the whole thin slab at its k-points, surface states and underside included, so they aren't the material's own. Those points omit Γ, so they can overstate even the slab's gap, and serve only to compare states. Where a molecule has no bound empty level, its LUMO is a state of its box. The dipole is the whole cell's, and is positive where its positive end is on top. Bader's charges are left out where their basins were doubtful, and on a slab with covalent bonds between like atoms, where their signs can mislead. Hirshfeld's are on another scale, and are usually several times smaller. ", "in_order": [{"state": "the surface before the step", "is": "a minimum", "lengths_Å": {"Si46–Si45": 2.39}, "stiff_vibrations_per_cm": [2156, 2193], "bonded_neighbours_Å": {"Si45": "Si54 2.35, Si48 2.35, Si46 2.39, Si30 2.41", "Si46": "Br73 2.26, Br72 2.29, Si43 2.39, Si45 2.39"}, "hirshfeld_charges_e": {"Si45": 0.01, "Si46": 0.16}, "gap_eV": {"r²SCAN+rVV10": 1.48, "HSE06-D3(BJ)": 1.9}, "band_edges_from_the_vacuum_eV": {"r²SCAN+rVV10": {"highest_filled": -5.39, "lowest_empty": -3.91}, "HSE06-D3(BJ)": {"highest_filled": -5.64, "lowest_empty": -3.73}}, "dipole_e_Å": -0.19}, {"state": "the arriving gas", "is": "a molecule of HBr", "lengths_Å": {"Br75–H76": 1.42}, "stiff_vibrations_per_cm": [2650], "bonded_neighbours_Å": {"Br75": "H76 1.42", "H76": "Br75 1.42"}, "hirshfeld_charges_e": {"Br75": -0.09, "H76": 0.09}, "homo_lumo_gap_eV": {"r²SCAN+rVV10": 6.77, "HSE06-D3(BJ)": 7.31}}, {"state": "the adsorbed complex", "is": "a minimum off the path, the lowest that was found with the gas whole, which may lie at another site", "energy_eV": -0.23, "lengths_Å": {"Br75–H76": 1.44, "H76–Br72": 2.48, "Br75–Br72": 3.91}, "stiff_vibrations_per_cm": [2175, 2206, 2438], "bonded_neighbours_Å": {"Br72": "Si46 2.32", "Br75": "H76 1.44", "H76": "Br75 1.44"}, "hirshfeld_charges_e": {"Br72": -0.03, "Br75": -0.07, "H76": 0.04}, "gap_eV": {"r²SCAN+rVV10": 1.48, "HSE06-D3(BJ)": 1.9}, "dipole_e_Å": -0.33}, {"state": "the path's start", "is": "a minimum", "energy_eV": -0.19, "lengths_Å": {"Si46–Br75": 5.38, "Si45–H76": 4.71, "Br75–H76": 1.43, "Si46–Si45": 2.39}}, {"state": "saddle 1", "is": "a saddle", "energy_eV": 1.66, "lengths_Å": {"Si46–Br75": 2.67, "Si45–H76": 1.76, "Br75–H76": 1.9, "Si46–Si45": 2.52}, "angles_deg": {"H76–Br75–Si46": 68, "Si45–Si46–Br75": 82, "Br75–H76–Si45": 137, "Si46–Si45–H76": 73}, "imaginary_wavenumber_per_cm": 510, "stiff_vibrations_per_cm": [2188, 2200], "bonded_neighbours_Å": {"Si45": "H76 1.76, Si54 2.34, Si30 2.45, Si46 2.52, Si48 2.62", "Si46": "Br72 2.29, Br73 2.33, Br75 2.67, Si43 2.43, Si45 2.52", "Br75": "Si46 2.67", "H76": "Si45 1.76, Si48 1.76"}, "hirshfeld_charges_e": {"Si45": 0.06, "Si46": 0.16, "Br75": -0.07, "H76": -0.03}, "gap_eV": {"r²SCAN+rVV10": 1.3, "HSE06-D3(BJ)": 1.73}, "dipole_e_Å": -0.43, "other_bonds_since_the_reactants": "Si48–H76 formed"}, {"state": "intermediate 1", "is": "a minimum", "energy_eV": 1.25, "lengths_Å": {"Si46–Br75": 2.38, "Si45–H76": 1.62, "Br75–H76": 2.91, "Si46–Si45": 2.47}, "other_bonds_since_the_reactants": "Si48–H76 formed, and Si45–Si48 parted"}, {"state": "saddle 2", "is": "a saddle", "energy_eV": 1.37, "lengths_Å": {"Si46–Br75": 2.29, "Si45–H76": 1.61, "Br75–H76": 2.75, "Si46–Si45": 2.93}, "angles_deg": {"H76–Br75–Si46": 83, "Si45–Si46–Br75": 83, "Br75–H76–Si45": 103, "Si46–Si45–H76": 90}, "stiff_vibrations_per_cm": [1907, 2197, 2201], "bonded_neighbours_Å": {"Si45": "H76 1.61, Si54 2.32, Si30 2.40, Si46 2.93", "Si46": "Br72 2.25, Br75 2.29, Br73 2.31, Si43 2.45, Si45 2.93", "Br75": "Si46 2.29", "H76": "Si48 1.60, Si45 1.61"}, "hirshfeld_charges_e": {"Si45": 0.06, "Si46": 0.19, "Br75": -0.03, "H76": -0.08}, "gap_eV": {"r²SCAN+rVV10": 1.29, "HSE06-D3(BJ)": 1.7}, "dipole_e_Å": -0.35, "other_bonds_since_the_reactants": "Si48–H76 formed, and Si45–Si48 parted"}, {"state": "the path's end", "is": "a minimum", "energy_eV": 1.27, "lengths_Å": {"Si46–Br75": 2.25, "Si45–H76": 1.61, "Br75–H76": 2.87, "Si46–Si45": 3.52}, "stiff_vibrations_per_cm": [1742, 2182, 2186], "bonded_neighbours_Å": {"Si45": "H76 1.61, Si54 2.33, Si30 2.36", "Si46": "Br72 2.24, Br73 2.25, Br75 2.25, Si43 2.50", "Br75": "Si46 2.25", "H76": "Si45 1.61, Si48 1.64"}, "hirshfeld_charges_e": {"Si45": 0.04, "Si46": 0.22, "Br75": -0.02, "H76": -0.07}, "gap_eV": {"r²SCAN+rVV10": 1.13, "HSE06-D3(BJ)": 1.52}, "dipole_e_Å": -0.22, "other_bonds_since_the_reactants": "Si48–H76 formed, and Si45–Si48 parted"}]}, "structures": {"about": "Positions in Å of the reacting groups and the atoms that hold them, with the vacuum along +z. The minima and saddles are r²SCAN+rVV10's. The slab is periodic in its plane, so two bonded atoms may be printed a cell apart.", "the path's start": "Si30 3.83 2.26 11.52; Si43 1.83 5.51 13.93; Si45 3.77 2.15 13.92; Si46 3.26 4.09 15.21; Si48 5.74 1.07 14.58; Si54 1.83 0.97 14.52; Br72 1.98 3.34 16.95; Br73 4.79 5.02 16.63; Br75 7.26 2.53 18.45; H76 6.18 3.23 17.82", "saddle 1": "Si30 3.87 2.25 11.54; Si43 1.83 5.53 13.94; Si45 3.71 2.29 13.99; Si46 3.31 4.31 15.43; Si48 5.88 0.94 14.55; Si54 1.86 0.98 14.56; Br72 1.91 3.39 16.99; Br73 3.83 6.19 16.70; Br75 5.37 3.28 16.79; H76 4.95 2.27 15.23", "saddle 2": "Si30 3.81 2.23 11.50; Si43 1.88 5.58 14.07; Si45 3.45 2.52 13.85; Si46 3.16 4.58 15.91; Si48 5.97 0.96 14.58; Si54 1.87 0.96 14.51; Br72 1.79 3.34 17.19; Br73 3.33 6.46 17.25; Br75 5.16 3.76 16.63; H76 4.88 2.11 14.44", "the path's end": "Si30 3.83 2.21 11.44; Si43 1.92 5.51 14.15; Si45 3.40 2.61 13.72; Si46 2.97 4.93 16.34; Si48 5.87 1.06 14.55; Si54 1.88 1.03 14.50; Br72 1.70 3.45 17.44; Br73 3.05 6.69 17.74; Br75 5.01 4.06 16.70; H76 4.80 2.29 14.46"}, "notes_on_the_results": {"doubts": ["By intermediate 1, Si45–Si48 parted too. The equation doesn't show that, and the energies include it.", "By the path's end, Si48–H76 formed too. The equation doesn't show that, and the energies include it."]}, "run_times": ["r²SCAN+rVV10 relaxation in VASP, with the learned potential PET-MAD choosing the steps, 2 runs (72 atoms): 312 to 493 s each on 16 vCPUs (AMD EPYC).", "r²SCAN+rVV10 single point in VASP, after a rough start in RPBE, 14 runs (72 to 76 atoms): 190 to 825 s each on 32 vCPUs (AMD EPYC, Intel Xeon).", "search for the lowest product with the learned potential PET-MAD and D3(BJ), 2 runs (74 to 76 atoms): 86 to 159 s each on 16 vCPUs (AMD EPYC).", "r²SCAN+rVV10 relaxation of a molecule in VASP, with the learned potential PET-MAD choosing the steps (2 atoms): 61 s on 8 vCPUs (AMD EPYC).", "r²SCAN+rVV10 single point of a molecule in VASP, after a rough start in RPBE (2 atoms): 95 s on 8 vCPUs (AMD EPYC).", "r²SCAN+rVV10 relaxation in VASP, with the learned potential PET-MAD choosing the steps, 7 runs (74 to 76 atoms): 214 to 1,032 s each on 32 vCPUs (AMD EPYC, Intel Xeon).", "relaxations with the learned potential PET-MAD and D3(BJ) (74 atoms): 90 s on 8 vCPUs (AMD EPYC).", "search for the step's paths with the learned potential PET-MAD and D3(BJ) (76 atoms): 681 s on 16 vCPUs (AMD EPYC).", "starts for a second search with the learned potential PET-MAD and D3(BJ) (76 atoms): 207 s on 8 vCPUs (AMD EPYC).", "searches for saddles and their ends with a learned potential, and not DFT (76 atoms): 42 s on one shared H100.", "single points on a second search's paths with the learned potential PET-MAD and D3(BJ) (76 atoms): 27 s on 4 vCPUs (Intel Xeon).", "r²SCAN+rVV10 search for saddles and their ends in VASP, with the learned potential PET-MAD choosing the steps (76 atoms): 3,241 s on 32 vCPUs (Intel Xeon).", "first guesses at the step's saddles with the learned potential PET-MAD and D3(BJ) (76 atoms): 161 s on 16 vCPUs (AMD EPYC).", "relaxations with a learned potential, and not DFT (76 atoms): 46 s on one shared H100.", "checks of the proposed structures with the learned potential PET-MAD and D3(BJ) (76 atoms): 14 s on 8 vCPUs (AMD EPYC).", "rev-vdW-DF2 single point in VASP, after a rough start in RPBE, 6 runs (74 to 76 atoms): 195 to 652 s each on 16 vCPUs (AMD EPYC, Intel Xeon).", "RPBE single point in VASP, after a rough start in RPBE, 6 runs (74 to 76 atoms): 164 to 384 s each on 16 vCPUs (AMD EPYC, Intel Xeon).", "HSE06-D3(BJ) single point in VASP, after a rough start in RPBE, 6 runs (74 to 76 atoms): 906 to 6,789 s each on 32 vCPUs (AMD EPYC, Intel Xeon).", "rev-vdW-DF2 single point of a molecule in VASP, after a rough start in RPBE (2 atoms): 32 s on 8 vCPUs (AMD EPYC).", "RPBE single point of a molecule in VASP, after a rough start in RPBE (2 atoms): 15 s on 8 vCPUs (AMD EPYC).", "HSE06-D3(BJ) single point of a molecule in VASP, after a rough start in RPBE (2 atoms): 23 s on 8 vCPUs (AMD EPYC).", "r²SCAN+rVV10 force constants by finite differences in VASP, 5 runs (74 to 76 atoms): 4,733 to 6,853 s each on 32 vCPUs (AMD EPYC, Intel Xeon).", "r²SCAN+rVV10 force constants by finite differences in VASP (2 atoms): 238 s on 8 vCPUs (AMD EPYC)."]}